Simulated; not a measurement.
{"property": "local vibrational modes of a defect", "host": "bulk 2H-MoS₂", "formula": "MoS2", "defect": "a vacancy of S paired with an interstitial H", "symbol": "v_S–H_i", "charge": "-1", "space_group_of_the_host": "P6_3/mmc", "series": ["Local modes of an interstitial H paired with another defect, in bulk 2H-MoS₂", "Local modes of v_S–H_i in bulk 2H-MoS₂, by charge", "Local modes of v_S–H_i(-1) across hosts"], "method": "Every value is calculated by DFT, and not measured, in the plane-wave PAW program VASP 6.6.1, and is in the meta-GGA r²SCAN unless it's under another method's name. The cell has 72 sites, on the measured lattice (Physical Review B 65, 0921051, 2002), with one mean-value k-point, a cutoff of 500 eV and the PAW files H_GW, Mo_sv_GW and S_GW. Its charge has a uniform background, and its forces no correction for that. Each run began with a rough one in PBEsol, from neutral atoms, whose mismatch in charge can set off a BRMIX warning there. The form and spin that it starts from were the lowest at this charge in HSE06, in a search of many sites, shapes and spins in our DFT code, on an earlier build, in which this charge is stable for some Fermi levels. That leaves out states whose carrier spreads into the host's bands. Such a search misses a lower form in about 4% of cases. r²SCAN relaxed that start, and moved the light atom (H#1) by ±0.02 Å along three axes. The other force constants began as the perfect supercell's in r²SCAN, with guessed springs for new bonds. Those that a local mode needs were then calculated, by further moves along it, until at least 95% of it lay along calculated moves. That analysis is by our own code. To compare methods, the screened hybrid HSE06 and the GGAs PBEsol and RPBE were each set to relax the defect in that cell, and to move it there along the highest of those modes, up to three (only the highest of a degenerate set), allowing for a small change in their shape. All keep that one lattice. Each method's own would change its values. There is no dispersion term, spin–orbit coupling, temperature or zero-point expansion of the lattice.", "lab_check": "For modes of H, r²SCAN passed a check against 43 measured lines, mostly stretches, in Si, Ge, III–V and II–VI compounds and oxides. Taking the anharmonic fundamental where one is given, it was 3.3% off on average and 12% at worst, and its changes between defects in one host were 15% off, with the right sign in all 61 that were over 3%. Ten of those stretches have only a harmonic value, which was 5% too high on average. With the same anharmonic shifts, HSE06 was about 4% off (mostly too high), PBEsol 6% (mostly too low) and RPBE 3%. Over both H and heavier atoms, 45 isotope shifts were 4.6% off. Most of the measured lines were read in abstracts, reviews and tables, and no mode in a gap of the host's bands was among them.", "known_error": "In 95 defects in oxides, nitrides and other crystals with wide gaps, a cell of about twice this size changed local modes by 0.5% on average and 2.6% at most, but for one that relaxed otherwise. A 2×2×2 k-mesh changed those of about 120 defects by 0.2% on average and 3% at most. Harder PAW files at 950 eV changed 115 defects' modes by 0.5% on average and 7% at most. Moving every atom changed three defects' by at most 0.2%. A mode near a band's edge can count as local in one cell and not in another, and one can be missed if it's weakly localised, above all in a gap, or if it lies mostly on a displaced neighbour. Under 1,000 cm⁻¹ HSE06's values, which come from its forces, are now and then rough. ", "definitions": "A local mode here lies outside the perfect crystal's phonon bands (over 1% above their top, or in a gap and 2.5% clear of them), and has at least 30% of its kinetic energy on the light atoms and their neighbours. The defect's other atoms may have modes of their own, which are given apart, and only where they were calculated and lie over 2% above the bands. The point group is that of the atoms within about 3 Å of the defect, to 0.05 Å. Modes that it makes degenerate are given as one, at their mean, since the cell's shape and its k-points can split them, and can lower the point group too. Wavenumbers are harmonic unless they're called anharmonic, and are for each element's commonest isotope. Whether a mode shows in infrared absorption or Raman scattering isn't calculated. A light atom's force constants and own wavenumbers are with every other atom held, along its three principal axes, and aren't lines of a spectrum. Its quartiles are those of the wavenumbers among which its kinetic energy along that axis is shared once all atoms move. Inside the host's bands these are rough, since they rest mostly on the perfect crystal's force constants, and are no sharp lines. A small v is a vacancy.", "structure_in_r²SCAN": {"shape": "One H lies between the sites, with 3 Mo at 2.04 Å. A 3-fold site of S is empty, 0.66 Å from the H.", "point_group": "C3v", "atoms_Å": {"H#1": "0.000 0.000 0.000", "Mo#2": "-1.565 0.903 -0.940", "Mo#3": "1.567 0.903 -0.939", "Mo#4": "0.001 -1.811 -0.944", "S#5": "0.002 0.000 -2.508"}, "largest_force_left_eV/Å": 0.009}, "electrons_in_r²SCAN": {"net_spin_μB": 2, "moments_in_the_atoms'_spheres_μB": {"Mo#2": 0.5, "Mo#3": 0.5, "Mo#4": 0.51}, "least_gap_within_one_spin_at_the_k_point_eV": 0.82, "energies_of_other_net_spins_above_it_unrelaxed_eV": {"0 μB, with every electron paired (opposed spins weren't tried, and may lie lower)": 0.44, "4 μB": 1.35}}, "top_of_the_host's_phonon_bands_in_r²SCAN": "476 cm⁻¹, from the force constants of a perfect cell of 120 sites. Those lack the long-range field of the longest longitudinal optical waves, which may lie higher, or in a gap. Without that field a gap among the optical bands can also close, and a mode in it then isn't listed.", "local_modes": [{"r²SCAN_wavenumber_cm⁻¹": 1119, "degeneracy": 1, "lies": "135% above the host's phonon bands", "shares_of_its_kinetic_energy": {"H#1": 0.99}, "moves_for_a_longest_of_1": {"H#1": "0.00 -0.01 1.00"}, "changes_of_bonds_with_those_moves": {"H#1–Mo#2": 0.47, "H#1–Mo#3": 0.47, "H#1–Mo#4": 0.46, "H#1–S#5": 1.01}, "direction_of_H#1's_move": "1° from the c axis", "isotopes_in_r²SCAN": [{"change": "D in place of H at H#1", "wavenumber_cm⁻¹": 794, "shift_cm⁻¹": -324.6, "ratio_of_H's_to_D's": 1.409}], "by_method_cm⁻¹": {"r²SCAN": 1119, "HSE06": 1125, "PBEsol": 1082, "RPBE": 1090}, "methods'_range_as_%_of_their_mean": 4.0}, {"r²SCAN_wavenumber_cm⁻¹": 542, "degeneracy": 2, "split_in_this_cell_into_cm⁻¹": [547, 537], "lies": "14% above the host's phonon bands", "shares_of_its_kinetic_energy": {"H#1": 0.97}, "isotopes_in_r²SCAN": [{"change": "D in place of H at H#1", "no_value": "It then mixes with other modes, or no longer counts as local."}], "by_method_cm⁻¹": {"r²SCAN": 547, "HSE06": 518, "PBEsol": 579, "RPBE": 567}, "methods'_range_as_%_of_their_mean": 11.1}], "light_atoms_in_r²SCAN": [{"atom": "H#1", "neighbours_Å": {"Mo#2": 2.036, "Mo#3": 2.038, "Mo#4": 2.042, "S#5": 2.509}, "principal_axes": [{"axis": "0.00 -0.01 1.00", "force_constant_eV/Å²": 4.61, "own_wavenumber_cm⁻¹": 1115, "quartiles_cm⁻¹": [1120, 1120, 1120]}, {"axis": "0.99 -0.13 0.00", "force_constant_eV/Å²": 1.09, "own_wavenumber_cm⁻¹": 542, "quartiles_cm⁻¹": [550, 550, 550]}, {"axis": "0.13 0.99 0.01", "force_constant_eV/Å²": 1.05, "own_wavenumber_cm⁻¹": 531, "quartiles_cm⁻¹": [540, 540, 540]}], "harmonic_zero_point_energy_saved_by_D_meV": 40}], "bonds_by_method_Å": {"mean from H#1 to Mo#2, Mo#3 and Mo#4": {"r²SCAN": 2.039, "HSE06": 2.039, "PBEsol": 2.04, "RPBE": 2.041}}, "host_crystal": {"primitive_cell_Å": ["3.1690 0.0000 0.0000", "-1.5845 2.7444 0.0000", "0.0000 0.0000 12.3240"], "supercell_matrices": {"72 sites": [[2, 4, 0], [2, -2, 0], [-1, 0, -1]]}}, "run_times": ["r²SCAN relaxation, force constants and local modes, in VASP, in the small cell (72 atoms): 2,840 s on 16 vCPUs (AMD EPYC).", "HSE06 relaxation and displacements, in VASP, in the small cell (72 atoms): 11,507 s on 32 vCPUs (Intel Xeon).", "PBEsol relaxation and displacements, in VASP, in the small cell (72 atoms): 1,098 s on 16 vCPUs (AMD EPYC).", "RPBE relaxation and displacements, in VASP, in the small cell (72 atoms): 1,461 s on 16 vCPUs (AMD EPYC).", "r²SCAN single point at another spin, in VASP, in the small cell, 2 runs (72 atoms): 224 to 251 s each on 16 vCPUs (AMD EPYC, Intel Xeon)."]}